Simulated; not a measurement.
{"material": "ScIn₃ on AlGaN₂(000-1)", "family": "contacts to nitride semiconductors", "design": {"semiconductor": "AlGaN2", "face": "(000-1)", "contact": "ScIn3"}, "name": "ScIn₃ on AlGaN₂(000-1)", "semiconductor": "AlGaN2", "semiconductor_face": "(000-1)", "contact": "ScIn3", "contact_structure": "relaxed from COD 1539387", "contact_space_group": "Pm-3m", "spin": "none, so any magnetic order is left out", "terminating_element": null, "segregated_element": null, "method": "Periodic cells of alternating semiconductor and contact, each with two interfaces and its own orientation of the contact, which takes the strain. The learned potential PET-MAD chose each cell's endings and arrangement. Our DFT code then relaxed all but the semiconductor's middle in r²SCAN (PAW, 480 eV). A barrier joins r²SCAN's Fermi level to the bulk's HSE06 band edges through the electrostatic potential in that middle, with spin–orbit coupling in the valence edge. It is the named face's, and the interface energy is the mean of that face's and the opposite one's. The interface energy is against the bulk semiconductor and the strained contact, whose strain energy is the learned potential's, at the chemical potentials given, which are in the middle of any range that is left free, and against the pure element for any added atoms. That with no reservoir has each cell at the potentials that favour it least, of those that the two crystals allow with the difference between the two mixed elements held as given. A relaxation has settled once its forces are under 0.12 eV/Å and the next step promises under 0.03 eV, or once they are under 0.35 eV/Å and two steps have gained under 0.03 eV.", "check_against_measurements": {"summary": "This method failed its comparison with measurements on such contacts. Against published electron barriers of 13 contacts on GaN and AlN, it was 1.16 eV off (root mean square), though studies of n-type and p-type layers differ by more than that among themselves. Within one study, the difference between two contacts was 1.00 eV off, which is worse than the 0.42 eV of predicting none. AlGaN₂, BN, most compounds and interface energies are unchecked. That comparison came before the search was made to favour stoichiometric faces, and a rerun of most of its cases was still worse than predicting none. The calculated gaps of GaN and AlN are 3.15 and 5.61 eV, against a measured 3.43 (Liu et al., MRS Proceedings) and 6.02 (Physical Review B 82, 075208, 2010). So these values are this method's, and aren't known to be a real contact's.", "properties": {}}, "notes": ["across this face the ordered alloy is a stack of pure planes, and each face is tried with only three of its four endings, so which parent compound's layer the contact meets, and a surplus of up to a plane, needn't be a preference", "on this polar face the barrier is rough, as the potential's slope in the semiconductor's middle is followed in a straight line to the face", "every interface is clean and at 0 K; the search lets the outer 3 to 4 Å of each crystal mix, which for a reactive metal can take up most or all of the contact, as that may be only 11 Å thick", "the search is short and can miss the lowest arrangement, and the barriers have no image lowering or band bending", "the k-mesh is shifted to leave out the zone's centre, so states at a band's very edge aren't sampled; a negative barrier means that the Fermi level lies in the band, and its size is rough", "VASP supplied the band edges' small steps from the k-mesh to the true extrema, and the spin–orbit shift", "the two mixed elements' chemical potentials differ as the energies of formation of AlN and GaN do, or as nearly as the contact allows", "in choosing the cells, any more or less N than a stoichiometric face has was priced at whichever end of the semiconductor's range of chemical potentials favours it least", "AlGaN₂ is an ordered crystal, which stands for the alloy with equal parts", "the search could add or remove outer atoms, so the element that meets the contact needn't be the one that usually ends this face"], "electron_barrier_eV": 1.39, "hole_barrier_eV": 2.79, "hse06_band_gap_eV": 4.18, "interface_energy_J_per_m2": 0.38, "interface_energy_with_no_reservoir_J_per_m2": 1.38, "values_are": "means over the cells", "cells_without_a_result": 0, "barrier_standard_error_eV": 0.73, "barrier_standard_error_is": "from these cells' scatter", "chemical_potentials_against_the_elements_eV": {"Al": -2.6, "Ga": -0.65, "N": -0.65, "Sc": -0.81, "In": -0.27}, "cells": [{"contact_face": "(111)", "contact_strains_percent": [-0.9, -0.9], "area_angstrom2": 34.3, "formula": "Al16Ga16In15N34Sc9", "electron_barrier_eV": 0.66, "hole_barrier_eV": 3.53, "interface_energy_J_per_m2": 0.31, "rough_electron_barrier_at_the_opposite_face_eV": 1.65, "k_mesh": [6, 6, 1], "largest_force_eV_per_angstrom": 0.104, "relaxation_settled": true, "thickest_mixed_layer_angstrom": 0.0, "contact_atoms": 24, "contact_atoms_over_3.6_angstrom_from_the_semiconductors": 16, "structure_from_the_learned_potential": {"lattice_angstrom": [[6.291, 0.0, 0.0], [3.145, 5.448, 0.0], [0.009, -1.903, 36.404]], "species": ["Sc", "In", "In", "In", "Sc", "In", "In", "N", "N", "Sc", "Ga", "Ga", "N", "N", "N", "N", "Ga", "Ga", "Al", "Al", "Al", "Al", "N", "N", "N", "N", "Ga", "Ga", "Ga", "Ga", "N", "N", "N", "N", "Al", "Al", "Al", "Al", "N", "N", "N", "N", "Ga", "Ga", "Ga", "Ga", "N", "N", "N", "N", "Al", "Al", "Al", "Al", "N", "N", "N", "N", "Ga", "Ga", "Ga", "Ga", "N", "N", "N", "N", "Al", "Al", "Al", "Al", "N", "N", "N", "N", "Sc", "Sc", "Sc", "In", "In", "In", "In", "Sc", "Sc", "In", "In", "In", "Sc", "In", "In", "In"], "cartesian_positions_angstrom": [[6.277, 2.025, -13.651], [7.874, 4.735, -13.477], [4.668, 4.738, -13.476], [3.131, 2.035, -13.441], [3.135, 0.126, -10.864], [4.736, 2.939, -10.682], [7.806, 2.942, -10.672], [1.584, 0.913, -9.85], [4.687, 0.913, -9.851], [3.136, 5.534, -10.729], [1.582, 0.912, -7.94], [4.708, 0.912, -7.941], [3.144, 5.45, -7.29], [1.571, 2.727, -7.284], [4.726, 2.727, -7.284], [3.144, -0.005, -7.276], [6.294, 3.645, -7.962], [3.15, 3.638, -7.901], [0.001, 0.001, -5.377], [7.863, 2.723, -5.368], [6.292, 5.446, -5.373], [4.723, 2.723, -5.368], [4.719, 0.907, -4.821], [6.292, 3.63, -4.818], [1.572, 0.907, -4.821], [3.146, 3.63, -4.826], [4.718, 0.908, -2.846], [6.291, 3.632, -2.846], [1.573, 0.908, -2.846], [3.145, 3.632, -2.846], [0.0, 0.0, -2.178], [7.864, 2.724, -2.178], [6.291, 5.448, -2.178], [4.718, 2.724, -2.178], [0.0, 0.0, -0.286], [7.864, 2.724, -0.286], [6.291, 5.448, -0.286], [4.718, 2.724, -0.286], [4.718, 0.908, 0.286], [6.291, 3.632, 0.286], [1.573, 0.908, 0.286], [3.145, 3.632, 0.286], [4.718, 0.908, 2.252], [6.291, 3.632, 2.252], [1.573, 0.908, 2.252], [3.145, 3.632, 2.252], [0.0, 0.0, 2.919], [7.864, 2.724, 2.919], [6.291, 5.448, 2.919], [4.718, 2.724, 2.919], [0.001, -0.0, 4.796], [7.864, 2.725, 4.796], [6.292, 5.448, 4.803], [4.72, 2.725, 4.796], [4.724, 0.911, 5.393], [6.291, 3.627, 5.399], [1.568, 0.911, 5.393], [3.146, 3.631, 5.41], [4.727, 0.917, 7.327], [1.563, 0.917, 7.327], [6.29, 3.625, 7.338], [3.145, 3.629, 7.354], [3.144, 0.009, 7.958], [3.145, 5.447, 8.054], [4.717, 2.724, 8.065], [1.573, 2.724, 8.066], [3.146, 0.022, 9.79], [6.292, 0.038, 9.91], [4.753, 2.695, 9.93], [7.831, 2.696, 9.93], [6.291, 3.719, 10.535], [4.673, 0.869, 10.56], [1.618, 0.87, 10.563], [3.146, 3.628, 10.699], [4.766, 4.546, 12.203], [7.817, 4.545, 12.203], [3.142, 1.794, 12.379], [6.286, 1.758, 12.861], [6.288, 5.387, 14.771], [4.65, 2.832, 15.033], [1.627, 2.833, 15.032], [3.14, 5.471, 15.253], [6.287, 3.67, 17.648], [4.672, 0.954, 17.639], [3.142, 3.672, 17.73], [1.603, 0.955, 17.642], [3.14, 1.839, 20.256], [4.731, 4.576, 20.29], [6.284, 1.868, 20.24], [7.834, 4.576, 20.295]]}, "structure_relaxed_in_r2scan": {"lattice_angstrom": [[6.291, 0.0, 0.0], [3.145, 5.448, 0.0], [0.093, -2.02, 36.406]], "species": ["Sc", "In", "In", "In", "Sc", "In", "In", "N", "N", "Sc", "Ga", "Ga", "N", "N", "N", "N", "Ga", "Ga", "Al", "Al", "Al", "Al", "N", "N", "N", "N", "Ga", "Ga", "Ga", "Ga", "N", "N", "N", "N", "Al", "Al", "Al", "Al", "N", "N", "N", "N", "Ga", "Ga", "Ga", "Ga", "N", "N", "N", "N", "Al", "Al", "Al", "Al", "N", "N", "N", "N", "Ga", "Ga", "Ga", "Ga", "N", "N", "N", "N", "Al", "Al", "Al", "Al", "N", "N", "N", "N", "Sc", "Sc", "Sc", "In", "In", "In", "In", "Sc", "Sc", "In", "In", "In", "Sc", "In", "In", "In"], "cartesian_positions_angstrom": [[6.21, 2.137, -13.581], [7.832, 4.833, -13.465], [4.635, 4.855, -13.495], [3.071, 2.124, -13.398], [3.105, 0.067, -10.801], [4.689, 2.907, -10.712], [7.734, 2.909, -10.705], [1.554, 0.918, -9.829], [4.66, 0.921, -9.826], [3.102, 5.52, -10.71], [1.582, 0.914, -7.927], [4.71, 0.915, -7.925], [3.146, 5.444, -7.279], [1.585, 2.734, -7.28], [4.739, 2.737, -7.281], [3.146, -0.005, -7.263], [6.31, 3.653, -8.019], [3.162, 3.636, -7.958], [0.003, -0.006, -5.382], [7.868, 2.726, -5.384], [6.293, 5.44, -5.38], [4.728, 2.727, -5.384], [4.722, 0.908, -4.808], [6.297, 3.629, -4.8], [1.574, 0.907, -4.808], [3.152, 3.629, -4.805], [4.718, 0.908, -2.846], [6.291, 3.632, -2.846], [1.573, 0.908, -2.846], [3.145, 3.632, -2.846], [0.0, 0.0, -2.178], [7.864, 2.724, -2.178], [6.291, 5.448, -2.178], [4.718, 2.724, -2.178], [0.0, 0.0, -0.286], [7.864, 2.724, -0.286], [6.291, 5.448, -0.286], [4.718, 2.724, -0.286], [4.718, 0.908, 0.286], [6.291, 3.632, 0.286], [1.573, 0.908, 0.286], [3.145, 3.632, 0.286], [4.718, 0.908, 2.252], [6.291, 3.632, 2.252], [1.573, 0.908, 2.252], [3.145, 3.632, 2.252], [0.0, 0.0, 2.919], [7.864, 2.724, 2.919], [6.291, 5.448, 2.919], [4.718, 2.724, 2.919], [-0.001, 0.0, 4.805], [7.862, 2.726, 4.805], [6.29, 5.449, 4.812], [4.717, 2.726, 4.805], [4.722, 0.912, 5.385], [6.289, 3.628, 5.391], [1.566, 0.912, 5.385], [3.144, 3.632, 5.4], [4.723, 0.917, 7.336], [1.562, 0.917, 7.336], [6.288, 3.626, 7.348], [3.143, 3.631, 7.36], [3.143, 0.008, 7.943], [3.143, 5.448, 8.029], [4.713, 2.725, 8.042], [1.572, 2.725, 8.041], [3.142, 0.015, 9.803], [6.288, 0.04, 9.913], [4.745, 2.699, 9.936], [7.828, 2.699, 9.935], [6.286, 3.71, 10.482], [4.669, 0.873, 10.509], [1.616, 0.873, 10.507], [3.14, 3.639, 10.65], [4.754, 4.557, 12.204], [7.832, 4.563, 12.202], [3.139, 1.781, 12.346], [6.289, 1.788, 12.872], [6.287, 5.417, 14.806], [4.647, 2.81, 15.047], [1.628, 2.814, 15.047], [3.143, 5.472, 15.243], [6.287, 3.675, 17.651], [4.684, 0.959, 17.661], [3.138, 3.696, 17.75], [1.621, 0.961, 17.649], [3.146, 1.848, 20.293], [4.732, 4.577, 20.296], [6.294, 1.841, 20.248], [7.836, 4.568, 20.32]]}}, {"contact_face": "(111)", "contact_strains_percent": [-0.9, -0.9], "area_angstrom2": 34.3, "formula": "Al16Ga16In17N34Sc9", "electron_barrier_eV": 2.12, "hole_barrier_eV": 2.06, "interface_energy_J_per_m2": 0.44, "rough_electron_barrier_at_the_opposite_face_eV": 2.4, "k_mesh": [6, 6, 1], "largest_force_eV_per_angstrom": 0.108, "relaxation_settled": true, "thickest_mixed_layer_angstrom": 0.0, "contact_atoms": 26, "contact_atoms_over_3.6_angstrom_from_the_semiconductors": 19, "structure_from_the_learned_potential": {"lattice_angstrom": [[6.291, 0.0, 0.0], [3.145, 5.448, 0.0], [-0.278, -0.213, 38.83]], "species": ["Sc", "In", "In", "In", "In", "In", "In", "Sc", "Sc", "N", "N", "Sc", "Ga", "Ga", "N", "N", "N", "N", "Ga", "Ga", "Al", "Al", "Al", "Al", "N", "N", "N", "N", "Ga", "Ga", "Ga", "Ga", "N", "N", "N", "N", "Al", "Al", "Al", "Al", "N", "N", "N", "N", "Ga", "Ga", "Ga", "Ga", "N", "N", "N", "N", "Al", "Al", "Al", "Al", "N", "N", "N", "N", "Ga", "Ga", "Ga", "Ga", "N", "N", "N", "N", "Al", "Al", "Al", "Al", "N", "N", "N", "N", "Sc", "In", "In", "Sc", "Sc", "In", "In", "In", "In", "Sc", "In", "In", "In", "Sc", "In", "In"], "cartesian_positions_angstrom": [[5.034, 2.908, -15.826], [1.846, 2.93, -15.64], [3.447, 0.142, -15.622], [0.296, 0.174, -15.512], [3.467, 2.018, -13.298], [6.67, 2.078, -12.967], [5.14, 4.752, -12.962], [7.493, 4.323, -10.622], [4.554, 2.633, -10.646], [4.84, 0.759, -9.926], [3.076, 3.815, -9.924], [0.556, 0.328, -10.312], [4.711, 0.88, -7.95], [3.117, 3.639, -7.95], [3.167, -0.037, -7.27], [0.006, 0.003, -7.276], [7.842, 2.759, -7.269], [4.692, 2.709, -7.325], [6.252, 3.607, -8.121], [1.62, 0.933, -7.817], [0.002, 0.0, -5.366], [7.856, 2.74, -5.368], [6.302, 5.432, -5.368], [4.717, 2.722, -5.401], [4.72, 0.909, -4.819], [6.28, 3.625, -4.808], [1.578, 0.91, -4.824], [3.148, 3.632, -4.819], [4.718, 0.908, -2.846], [6.291, 3.632, -2.846], [1.573, 0.908, -2.846], [3.145, 3.632, -2.846], [0.0, 0.0, -2.178], [7.864, 2.724, -2.178], [6.291, 5.448, -2.178], [4.718, 2.724, -2.178], [0.0, 0.0, -0.286], [7.864, 2.724, -0.286], [6.291, 5.448, -0.286], [4.718, 2.724, -0.286], [4.718, 0.908, 0.286], [6.291, 3.632, 0.286], [1.573, 0.908, 0.286], [3.145, 3.632, 0.286], [4.718, 0.908, 2.252], [6.291, 3.632, 2.252], [1.573, 0.908, 2.252], [3.145, 3.632, 2.252], [0.0, 0.0, 2.919], [7.864, 2.724, 2.919], [6.291, 5.448, 2.919], [4.718, 2.724, 2.919], [0.001, -0.0, 4.808], [7.865, 2.726, 4.81], [6.292, 5.448, 4.808], [4.719, 2.725, 4.812], [4.718, 0.906, 5.39], [6.292, 3.633, 5.391], [1.573, 0.907, 5.387], [3.145, 3.633, 5.392], [1.573, 0.91, 7.341], [4.718, 0.906, 7.346], [6.294, 3.634, 7.35], [3.143, 3.634, 7.35], [4.718, 2.721, 8.0], [1.573, 2.718, 8.019], [3.141, 0.007, 8.028], [6.294, 0.007, 8.028], [4.72, 2.732, 9.878], [1.574, 2.724, 9.91], [6.281, 5.444, 9.913], [3.158, 5.444, 9.914], [6.285, 3.627, 10.428], [3.153, 3.627, 10.428], [4.719, 0.914, 10.508], [1.574, 0.913, 10.579], [4.712, 0.909, 12.551], [6.297, 3.635, 12.716], [3.127, 3.632, 12.717], [1.569, 0.924, 12.686], [4.719, 2.742, 15.347], [6.25, 0.028, 15.22], [3.179, 0.03, 15.228], [7.868, 2.726, 15.383], [4.716, 4.545, 17.871], [7.864, 4.502, 17.944], [3.162, 1.785, 17.943], [6.277, 1.775, 17.923], [4.727, 0.848, 20.545], [1.571, 0.848, 20.512], [6.296, 3.588, 20.496], [3.141, 3.596, 20.536]]}, "structure_relaxed_in_r2scan": {"lattice_angstrom": [[6.291, 0.0, 0.0], [3.145, 5.448, 0.0], [-0.247, -0.168, 38.892]], "species": ["Sc", "In", "In", "In", "In", "In", "In", "Sc", "Sc", "N", "N", "Sc", "Ga", "Ga", "N", "N", "N", "N", "Ga", "Ga", "Al", "Al", "Al", "Al", "N", "N", "N", "N", "Ga", "Ga", "Ga", "Ga", "N", "N", "N", "N", "Al", "Al", "Al", "Al", "N", "N", "N", "N", "Ga", "Ga", "Ga", "Ga", "N", "N", "N", "N", "Al", "Al", "Al", "Al", "N", "N", "N", "N", "Ga", "Ga", "Ga", "Ga", "N", "N", "N", "N", "Al", "Al", "Al", "Al", "N", "N", "N", "N", "Sc", "In", "In", "Sc", "Sc", "In", "In", "In", "In", "Sc", "In", "In", "In", "Sc", "In", "In"], "cartesian_positions_angstrom": [[4.992, 2.872, -15.869], [1.818, 2.895, -15.664], [3.419, 0.109, -15.646], [0.254, 0.137, -15.549], [3.438, 1.998, -13.272], [6.598, 2.034, -12.996], [5.066, 4.702, -12.992], [7.505, 4.338, -10.595], [4.57, 2.642, -10.604], [4.854, 0.764, -9.912], [3.084, 3.826, -9.912], [0.552, 0.321, -10.347], [4.722, 0.873, -7.93], [3.115, 3.654, -7.93], [3.164, -0.025, -7.259], [0.014, 0.01, -7.253], [7.849, 2.754, -7.26], [4.696, 2.713, -7.326], [6.263, 3.618, -8.078], [1.628, 0.94, -7.933], [0.008, 0.005, -5.37], [7.858, 2.734, -5.378], [6.296, 5.439, -5.378], [4.718, 2.724, -5.407], [4.721, 0.912, -4.806], [6.282, 3.627, -4.801], [1.58, 0.913, -4.801], [3.15, 3.633, -4.807], [4.718, 0.908, -2.846], [6.291, 3.632, -2.846], [1.573, 0.908, -2.846], [3.145, 3.632, -2.846], [0.0, 0.0, -2.178], [7.864, 2.724, -2.178], [6.291, 5.448, -2.178], [4.718, 2.724, -2.178], [0.0, 0.0, -0.286], [7.864, 2.724, -0.286], [6.291, 5.448, -0.286], [4.718, 2.724, -0.286], [4.718, 0.908, 0.286], [6.291, 3.632, 0.286], [1.573, 0.908, 0.286], [3.145, 3.632, 0.286], [4.718, 0.908, 2.252], [6.291, 3.632, 2.252], [1.573, 0.908, 2.252], [3.145, 3.632, 2.252], [0.0, 0.0, 2.919], [7.864, 2.724, 2.919], [6.291, 5.448, 2.919], [4.718, 2.724, 2.919], [-0.0, 0.001, 4.81], [7.864, 2.727, 4.813], [6.291, 5.449, 4.81], [4.718, 2.727, 4.815], [4.718, 0.908, 5.384], [6.292, 3.636, 5.388], [1.573, 0.909, 5.382], [3.145, 3.636, 5.388], [1.573, 0.913, 7.339], [4.719, 0.908, 7.344], [6.293, 3.637, 7.353], [3.144, 3.637, 7.353], [4.719, 2.722, 7.989], [1.573, 2.721, 8.005], [3.142, 0.011, 8.016], [6.295, 0.011, 8.016], [4.718, 2.732, 9.878], [1.573, 2.728, 9.904], [6.283, 5.446, 9.914], [3.154, 5.446, 9.915], [6.285, 3.631, 10.41], [3.152, 3.63, 10.409], [4.719, 0.914, 10.5], [1.574, 0.915, 10.56], [4.718, 0.921, 12.538], [6.316, 3.625, 12.686], [3.122, 3.632, 12.685], [1.573, 0.925, 12.638], [4.721, 2.749, 15.343], [6.266, 0.036, 15.24], [3.174, 0.034, 15.244], [7.867, 2.716, 15.428], [4.707, 4.51, 17.893], [7.852, 4.498, 17.974], [3.153, 1.764, 17.947], [6.276, 1.76, 17.93], [4.718, 0.853, 20.568], [1.56, 0.851, 20.523], [6.282, 3.578, 20.519], [3.134, 3.593, 20.552]]}}], "notes_on_the_results": {"notes": ["the search could add or remove atoms at the chemical potentials given, as if from a reservoir, and the interface energy includes what that gained; had the two crystals been their only source, with pure elements left over or the alloy's proportions shifted, the same cells would give 1.38 J/m², or less if those elements reacted in turn"]}, "run_times": ["structure search with the learned potential PET-MAD, 2 runs (90 to 92 atoms): 422 to 452 s each on 16 vCPUs (AMD EPYC).", "r²SCAN relaxation in our DFT code, 2 runs (90 to 92 atoms): 272 to 279 s each on 16 vCPUs (AMD EPYC).", "r²SCAN single point in our DFT code (90 atoms): 605 s on 16 vCPUs (Intel Xeon).", "r²SCAN single point in our DFT code (92 atoms): 102 s on 16 vCPUs (AMD EPYC)."]}